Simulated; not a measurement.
{"formula": "MgBi2", "space_group": "P4/nmm", "property": "Bader charges", "method": {"name": "r²SCAN+rVV10, with Bader's analysis of the density", "program": "our DFT code", "known_error": "In our tests on over 100 crystals, our DFT code's and VASP's mean charges of an element differed by 0.01 e in the median, and by about 0.3 e at most, in perchlorates, where our DFT code's match a calculation with all the electrons."}, "notes": ["Sites are numbered by element in the order of the structure's list, and are given only where an element's atoms differ by 0.05 e or more.", "A Bader charge is not an oxidation state: in a salt it's usually smaller, and in an alloy it also counts how the atoms share the space.", "Our own script averages the atoms' charges, and gives any maximum of the density on a bond between two like atoms of a non-metal or metalloid to those atoms.", "Electrons between the atoms, as in an electride, count as an atom's unless the density has a maximum there.", "The values leave out spin–orbit coupling."], "caution": "The crystal's structure or ground state is in some doubt; see the notes after the results.", "structure": {"origin_choice": 2, "cell": {"a": 4.585, "c": 8.731}, "sites": [["Mg", "2c", 0.25, 0.25, 0.2355], ["Bi", "2a", 0.75, 0.25, 0], ["Bi", "2c", 0.25, 0.25, 0.5629]], "relaxed_in": "r²SCAN+rVV10", "starting_structure": "a calculated one from the Alexandria database"}, "values": {"mean_charges_e": {"Mg": 1.49, "Bi": -0.74}, "charges_of_unlike_sites_e": {"Bi1": -0.87, "Bi2": -0.62}, "mean_basin_volumes_Å3": {"Mg": 8.8, "Bi": 41.5}}, "ground_state": {"method": "r²SCAN+rVV10", "program": "our DFT code", "energy_above_hull_meV_per_atom": 144, "magnetic_order": "none"}, "notes_on_the_results": {"notes": ["The remaining notes are on the crystal's structure and ground state.", "Another structure of this formula, one from the Materials Project in space group C2/m, lies 33 meV per atom below the crystal.", "Spin–orbit coupling takes the ground state's density of states at the Fermi level from 0.28 to 0.40 per eV per atom."]}, "run_times": {"this_property": ["Our DFT code, r²SCAN+rVV10 single point with Bader charges (6 atoms, 486 k-points): 21 s on 4 vCPUs (Intel Xeon)."]}}